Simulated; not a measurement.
{"material": "amorphous SiO₂/largely crystalline HfO₂ with an oxide layer of Ac, at 10.9×10¹⁴ cations/cm²", "family": "thinner and thicker dipole layers between amorphous silica and largely crystalline hafnia", "design": {"dopant": "Ac", "codopant": null, "share": 50, "cations": 12}, "added_cations_1e14_per_cm2": {"Ac": 10.88}, "method": "Learned potentials made this structure. NEP89 quenched the two films, and PET-MAD relaxed them, and then, with every mass set to 25 u, melted the middle of the stack at 5000 K, held it at 3200 K for 4.5 ps, cooled it to 1400 K in 9 ps and then to 100 K, and relaxed it. r²SCAN at 500 eV (PAW, Γ point, dipole correction) then relaxed it for up to 12 steps, towards 0.12 eV/Å. Atoms tagged 0 stayed where the potentials put them, and those tagged 2 moved as one body. The undoped stacks' and crystalline oxides' values were calculated beforehand in the DFT code, with the same PAW files. A threshold shift is the vacuum step of a blank, which is the same stack with a layer of HfO₂, less this stack's. The blank's layer has as many cations as this one. What HSE06 adds to the blank is taken from a blank with eight. No cell was tested for whether bonds still join the silica to the hafnia.", "check_against_measurements": "At this dose the method failed its check. With La, Al and Y, mean shifts from the blank were 0.37 V off, where predicting no shift gives 0.29, though the three came out in the measured order. From the stack with no layer, which wasn't the check's zero, they were 0.20 V off. The measured values were interpolated or scaled from other doses, and the other elements and quantities are unchecked at this one. No measured shift was compared for Ac.", "limits": "There is no silicon channel, gate metal or fixed charge, and the layer was put at the interface by hand. The potentials have no explicit long-range electrostatics. PET-MAD's energies favour large dipoles more than r²SCAN's do, so it probably exaggerates differences between layers. The slab's free faces can set its gap. The melt's height is fixed by an assumed volume for each oxide, which the added thickness mostly repeats.", "note": "This is one small glass. Its step scatters from glass to glass by 0.6 to 1.2 V, depending on the layer, so only the mean of many is a prediction. A state's shares are as the DFT code divides it among the atoms, and another division would give other shares.", "zero_of_the_shifts": "The blank only adds HfO₂ to HfO₂, which should shift nothing, yet its vacuum step lies 0.41 ± 0.05 V from that of the stack with no layer, for an unknown cause. So the zero of these shifts is unsure by about that much, and those from the blank were mostly more negative than the measured ones.", "threshold_shift_of_all_cells_V": {"mean": -0.761, "standard_error": 0.081, "cells": 127, "mean_from_the_stack_with_no_layer": -0.349}, "r2SCAN": {"vacuum_step_hafnia_less_silica_eV": -1.723, "slab_gap_eV": 3.808, "highest_filled_state_shares": {"O": 0.94, "Si": 0.03, "Hf": 0.0, "Ac": 0.02}, "lowest_empty_state_shares": {"O": 0.42, "Si": 0.0, "Hf": 0.58, "Ac": 0.01}, "threshold_shift_V": 0.05, "largest_force_left_eV_per_angstrom": 0.346, "dopants": {"Ac": {"effective_coordination_number": 6.0, "oxygen_bond_angstrom": 2.559, "share_of_its_oxygens_on_Si": 0.62, "share_of_its_oxygens_on_Hf": 0.52}}, "Si_O_Si_bridges": 35, "oxygens_on_one_Si": 26, "O_O_bonds": 0}, "structure_from_the_learned_potentials": {"cell_angstrom": [10.5, 10.5, 32.0], "elements": "O O O O O Si Si O Si Si Si Si O O O O O O Si O O O Si O Si Si O Si Si O O O O O O Si O O O O Si O O O O Si Si Si O O O Si Si Si O O O O O O O Si O O O Si O O Si Si O O Hf O O O Hf Hf O O O O Hf O O Hf O O Hf O Hf O O O Hf O O O O O Hf Hf O O O O O O O Hf O O O O O O O Hf Hf Hf Hf O O O O O Hf O O Hf Hf O O Hf Hf O O Hf Hf O Hf Hf O O O O Ac O Ac O O Ac Ac Ac Ac Ac Ac O O O O O Ac Ac Ac O O O Ac O O O O O", "tags": "000111011101001011000011101100111010001100010100101011000010011110001111122112112121112111222211122221122222211211121122211122222212112112111221111111111111111111111111111111", "positions_angstrom": [[0.65, 7.372, 8.881], [7.923, 1.244, 9.11], [8.606, 9.774, 6.096], [1.563, 6.796, 20.942], [4.756, 8.604, 15.627], [8.187, 6.399, 10.11], [7.054, 9.508, 6.539], [4.599, 5.672, 10.941], [8.474, 2.711, 9.44], [5.575, 6.791, 11.605], [3.577, 5.791, 7.471], [3.524, 9.219, 16.533], [9.646, 9.429, 8.404], [1.666, 3.479, 5.544], [9.294, 5.318, 10.456], [0.365, 2.667, 7.643], [0.288, 3.874, 12.606], [5.389, 6.878, 13.21], [6.63, 6.561, 7.274], [2.725, 1.775, 7.166], [2.504, 6.864, 6.872], [7.392, 6.573, 8.719], [7.563, 9.286, 18.576], [9.962, 2.095, 10.035], [5.402, 9.838, 11.433], [6.426, 0.661, 8.847], [5.537, 0.351, 10.168], [1.648, 3.069, 12.256], [10.016, 9.482, 6.836], [9.395, 3.806, 5.772], [4.123, 10.135, 12.36], [7.638, 3.233, 10.695], [0.19, 9.779, 10.717], [0.58, 0.2, 6.653], [8.834, 1.148, 13.323], [1.262, 1.297, 7.656], [8.175, 3.65, 8.085], [7.003, 2.709, 5.845], [6.747, 10.172, 12.334], [7.117, 6.323, 11.354], [0.353, 3.848, 6.496], [1.536, 0.612, 9.084], [5.041, 6.431, 7.563], [1.287, 1.49, 11.7], [3.737, 4.37, 6.726], [9.363, 5.047, 15.554], [5.783, 1.675, 6.155], [3.136, 2.977, 6.161], [10.133, 6.378, 19.114], [4.432, 2.27, 5.428], [1.059, 8.024, 13.836], [7.929, 3.869, 6.498], [3.03, 5.346, 10.562], [0.538, 0.911, 10.347], [6.676, 9.743, 8.112], [6.801, 7.912, 6.37], [5.627, 1.62, 7.789], [6.175, 0.134, 5.713], [5.391, 8.276, 10.961], [0.434, 5.36, 7.113], [0.163, 8.031, 6.419], [10.228, 8.58, 9.604], [9.069, 7.812, 10.444], [2.188, 6.367, 11.5], [3.357, 4.986, 15.338], [0.928, 6.899, 7.325], [2.892, 5.455, 8.903], [7.207, 5.324, 6.388], [7.793, 10.421, 13.558], [0.402, 0.923, 16.932], [0.503, 5.096, 15.64], [2.559, 3.837, 11.107], [8.846, 0.156, 22.478], [1.578, 0.259, 24.56], [10.322, 8.365, 26.57], [10.38, 4.392, 21.812], [4.834, 5.331, 22.426], [3.325, 1.676, 25.043], [3.186, 4.33, 21.906], [8.346, 6.412, 20.861], [6.827, 0.306, 26.514], [8.381, 8.82, 21.874], [10.323, 6.924, 25.046], [5.283, 6.316, 20.744], [7.817, 8.664, 17.111], [8.625, 5.263, 22.483], [5.074, 8.039, 24.756], [3.404, 6.674, 22.922], [1.609, 0.788, 22.285], [8.717, 9.102, 13.804], [5.075, 9.512, 26.145], [8.586, 5.511, 24.56], [3.325, 0.307, 26.516], [8.572, 8.037, 24.758], [4.906, 0.498, 22.264], [3.118, 10.312, 21.184], [8.837, 1.168, 20.709], [6.821, 8.365, 26.572], [5.074, 2.79, 24.753], [6.826, 5.555, 26.515], [5.075, 4.262, 26.143], [1.621, 5.501, 22.44], [0.995, 8.824, 19.406], [10.328, 5.556, 26.52], [3.325, 5.557, 26.518], [3.326, 8.367, 26.57], [8.586, 0.259, 24.56], [1.577, 5.509, 24.561], [10.327, 0.305, 26.518], [1.954, 3.573, 15.816], [6.94, 1.149, 22.652], [8.575, 2.788, 24.758], [3.344, 1.587, 22.961], [5.827, 3.321, 17.658], [1.193, 1.698, 20.504], [1.574, 8.037, 24.759], [8.763, 3.583, 15.783], [5.125, 4.128, 15.95], [3.323, 6.927, 25.045], [6.822, 6.926, 25.046], [1.575, 9.512, 26.145], [5.967, 5.87, 16.423], [7.028, 3.982, 22.012], [9.077, 9.182, 19.275], [5.08, 0.263, 24.559], [10.327, 3.115, 26.567], [8.575, 9.511, 26.145], [6.823, 3.116, 26.569], [1.578, 2.788, 24.756], [1.577, 4.261, 26.145], [10.177, 7.668, 20.749], [3.327, 3.115, 26.569], [6.779, 6.513, 22.962], [7.193, 2.391, 20.789], [6.824, 1.678, 25.044], [10.235, 6.753, 22.812], [1.872, 3.535, 17.82], [8.578, 4.261, 26.144], [6.738, 7.793, 21.391], [5.336, 9.126, 21.774], [0.07, 0.176, 19.627], [10.326, 1.674, 25.043], [5.076, 5.512, 24.559], [8.062, 3.56, 19.387], [8.79, 6.103, 16.651], [5.299, 1.731, 20.646], [0.554, 10.293, 13.866], [6.848, 0.244, 14.856], [4.422, 1.11, 14.187], [0.216, 9.824, 21.607], [1.505, 0.535, 18.057], [0.099, 7.794, 17.211], [7.002, 7.661, 15.102], [8.185, 3.451, 12.858], [7.582, 1.735, 16.767], [7.156, 5.674, 18.533], [3.613, 1.752, 18.628], [2.462, 2.742, 13.641], [8.843, 5.631, 14.108], [9.79, 1.504, 18.027], [6.069, 3.129, 14.556], [3.728, 2.491, 16.188], [10.468, 6.389, 12.319], [3.376, 8.277, 20.022], [0.043, 3.862, 19.392], [2.784, 10.204, 15.424], [2.529, 7.948, 16.817], [7.006, 0.293, 18.609], [3.202, 7.144, 14.273], [10.323, 1.492, 22.987], [0.756, 1.897, 15.707], [10.287, 10.104, 16.226], [3.999, 9.889, 17.94], [6.626, 8.177, 19.356]]}, "structure_after_r2SCAN": {"cell_angstrom": [10.5, 10.5, 32.0], "elements": "O O O O O Si Si O Si Si Si Si O O O O O O Si O O O Si O Si Si O Si Si O O O O O O Si O O O O Si O O O O Si Si Si O O O Si Si Si O O O O O O O Si O O O Si O O Si Si O O Hf O O O Hf Hf O O O O Hf O O Hf O O Hf O Hf O O O Hf O O O O O Hf Hf O O O O O O O Hf O O O O O O O Hf Hf Hf Hf O O O O O Hf O O Hf Hf O O Hf Hf O O Hf Hf O Hf Hf O O O O Ac O Ac O O Ac Ac Ac Ac Ac Ac O O O O O Ac Ac Ac O O O Ac O O O O O", "tags": "000111011101001011000011101100111010001100010100101011000010011110001111122112112121112111222211122221122222211211121122211122222212112112111221111111111111111111111111111111", "positions_angstrom": [[0.65, 7.372, 8.881], [7.923, 1.244, 9.11], [8.606, 9.774, 6.096], [2.079, 6.709, 20.696], [5.025, 8.666, 15.282], [8.31, 6.291, 10.018], [7.054, 9.508, 6.539], [4.758, 5.547, 10.783], [8.464, 2.726, 9.449], [5.755, 6.65, 11.451], [3.577, 5.791, 7.471], [3.815, 9.156, 16.284], [9.646, 9.429, 8.404], [1.666, 3.479, 5.544], [9.461, 5.231, 10.234], [0.365, 2.667, 7.643], [0.502, 3.83, 12.579], [5.583, 6.787, 13.044], [6.63, 6.561, 7.274], [2.725, 1.775, 7.166], [2.504, 6.864, 6.872], [7.392, 6.573, 8.719], [7.958, 9.181, 18.376], [9.953, 2.094, 10.037], [5.43, 9.638, 11.274], [6.426, 0.661, 8.847], [5.488, 0.285, 10.11], [1.82, 2.997, 12.151], [10.016, 9.482, 6.836], [9.395, 3.806, 5.772], [4.131, 9.787, 12.205], [7.59, 3.249, 10.664], [0.199, 9.762, 10.694], [0.58, 0.2, 6.653], [9.026, 0.936, 12.949], [1.262, 1.297, 7.656], [8.175, 3.65, 8.085], [7.003, 2.709, 5.845], [6.741, 10.06, 12.19], [7.285, 6.132, 11.276], [0.353, 3.848, 6.496], [1.536, 0.612, 9.084], [5.041, 6.431, 7.563], [1.364, 1.453, 11.611], [3.737, 4.37, 6.726], [9.501, 4.926, 15.482], [5.783, 1.675, 6.155], [3.136, 2.977, 6.161], [10.794, 6.244, 18.813], [4.432, 2.27, 5.428], [1.084, 7.768, 13.971], [7.929, 3.869, 6.498], [3.157, 5.282, 10.533], [0.521, 0.903, 10.326], [6.676, 9.743, 8.112], [6.801, 7.912, 6.37], [5.627, 1.62, 7.789], [6.175, 0.134, 5.713], [5.586, 8.112, 10.728], [0.434, 5.36, 7.113], [0.163, 8.031, 6.419], [10.223, 8.567, 9.599], [9.098, 7.747, 10.414], [2.393, 6.288, 11.555], [3.54, 4.874, 15.057], [0.928, 6.899, 7.325], [2.892, 5.455, 8.903], [7.207, 5.324, 6.388], [7.963, 10.252, 13.265], [0.681, 0.772, 16.599], [0.641, 4.904, 15.586], [2.69, 3.755, 10.974], [9.333, -0.07, 22.13], [2.066, -0.009, 24.212], [10.81, 8.097, 26.222], [10.876, 4.204, 21.41], [5.266, 5.093, 22.064], [3.813, 1.408, 24.696], [3.632, 4.126, 21.514], [8.833, 6.171, 20.479], [7.314, 0.038, 26.167], [8.839, 8.589, 21.561], [10.811, 6.656, 24.699], [5.729, 6.061, 20.39], [8.077, 8.884, 16.805], [9.102, 5.021, 22.087], [5.562, 7.771, 24.409], [3.895, 6.409, 22.621], [2.092, 0.558, 21.906], [8.823, 8.888, 13.429], [5.562, 9.244, 25.797], [9.073, 5.243, 24.213], [3.812, 0.039, 26.168], [9.059, 7.769, 24.411], [5.35, 0.25, 21.894], [3.585, 10.04, 20.903], [9.374, 0.989, 20.418], [7.308, 8.097, 26.225], [5.562, 2.522, 24.405], [7.314, 5.287, 26.168], [5.562, 3.994, 25.796], [2.069, 5.312, 22.058], [1.44, 8.7, 19.084], [10.815, 5.288, 26.172], [3.812, 5.289, 26.17], [3.813, 8.099, 26.223], [9.073, -0.009, 24.213], [2.065, 5.241, 24.213], [10.814, 0.037, 26.17], [2.17, 3.428, 15.491], [7.41, 0.874, 22.311], [9.063, 2.52, 24.41], [3.81, 1.352, 22.647], [5.947, 3.182, 17.39], [1.7, 1.469, 20.15], [2.062, 7.769, 24.412], [8.866, 3.466, 15.692], [5.291, 3.96, 15.634], [3.811, 6.659, 24.698], [7.31, 6.658, 24.699], [2.063, 9.244, 25.798], [6.108, 5.71, 16.17], [7.627, 3.683, 21.572], [9.512, 8.975, 18.968], [5.567, -0.005, 24.212], [10.814, 2.847, 26.22], [9.063, 9.243, 25.798], [7.311, 2.848, 26.221], [2.065, 2.52, 24.408], [2.065, 3.993, 25.797], [10.681, 7.508, 20.392], [3.815, 2.847, 26.222], [7.256, 6.25, 22.614], [7.62, 2.023, 20.355], [7.312, 1.41, 24.697], [10.714, 6.508, 22.52], [2.16, 3.376, 17.521], [9.066, 3.993, 25.797], [7.218, 7.558, 21.049], [5.836, 8.88, 21.461], [0.501, 0.023, 19.271], [10.814, 1.406, 24.696], [5.564, 5.244, 24.211], [8.309, 3.184, 18.886], [8.977, 5.999, 16.599], [5.661, 1.546, 20.376], [0.726, 10.118, 13.608], [7.131, 0.132, 14.618], [4.688, 0.847, 13.975], [0.667, 9.614, 21.29], [1.843, 0.372, 17.656], [0.471, 7.649, 16.838], [7.229, 7.586, 14.947], [8.354, 3.297, 12.812], [7.827, 1.481, 16.615], [7.204, 5.316, 18.271], [3.884, 1.714, 18.365], [2.709, 2.624, 13.453], [8.985, 5.522, 14.039], [10.116, 1.327, 17.746], [6.249, 2.97, 14.255], [3.935, 2.338, 15.87], [10.566, 6.295, 12.258], [3.821, 8.099, 19.526], [0.291, 3.78, 18.923], [2.919, 10.001, 15.183], [3.002, 7.807, 16.747], [7.432, 0.189, 18.711], [3.408, 7.095, 14.039], [10.811, 1.257, 22.671], [0.939, 1.773, 15.372], [10.514, 9.963, 15.931], [4.4, 9.898, 17.613], [7.045, 7.974, 19.039]]}, "run_times": ["melt and quench of 2 cells with the learned potential PET-MAD, 64 runs (174 atoms): 2,699 to 5,147 s each on 4 vCPUs (AMD EPYC, Intel Xeon).", "r²SCAN relaxation, 128 runs (174 atoms): 419 to 4,135 s each on 16 vCPUs (AMD EPYC, Intel Xeon).", "a step, with no result as it stopped with an error, 8 runs: 7 to 9 s each on 16 vCPUs (AMD EPYC, Intel Xeon)."]}